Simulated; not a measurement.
{"formula": "Tl3NpI8", "space_group": "C222", "property": "plasma frequency and Fermi velocity", "method": {"name": "r²SCAN+U (U = 1 eV on Np)", "program": "The DFT code and BoltzTraP2 26.3.1", "known_error": "In our tests on 28 metals, its plasma frequencies missed the measured ones by 13% in the median and were mostly too high, most of all in the magnets Fe and FeSn, at 1.7 and 2.6 times the measured."}, "notes": ["BoltzTraP2 interpolated the bands from 186 irreducible k-points. The sums over the Fermi surface are at 300 K, without spin–orbit coupling. The plasma frequency is Drude's, unscreened. All electrons are taken to have one mean free path λ, which isn't calculated. Correlations that make electrons heavier are left out.", "In reality an actinide's 5f bands are much changed by spin–orbit coupling and by correlation, which are left out, so these figures are only a rough guide wherever those bands reach the Fermi level.", "These figures depend on the U, and this method can leave a real Mott insulator metallic.", "These are the figures of the magnetic order that is given, and can change much with that order.", "The remaining notes are on the crystal's structure and ground state.", "The ground state's moments on neptunium are the spins alone, without the orbital moments that spin–orbit coupling brings. The real moments on neptunium, and their order, may be quite different, or they may vanish.", "r²SCAN+U can choose the wrong magnetic order, or give one to a crystal that really has none."], "caution": "The crystal's structure or ground state is in some doubt; see the notes after the results.", "values": {"plasma_frequency_eV": 1.28, "rms_fermi_velocity_1e5_m_per_s": 2.9, "resistivity_times_mean_free_path_1e-16_ohm_m2": 96.6, "lowest_plasma_frequency_eV": 0.43, "highest_plasma_frequency_eV": 1.83, "resistivity_times_mean_free_path_along_best_axis_1e-16_ohm_m2": 53.8, "resistivity_times_mean_free_path_along_worst_axis_1e-16_ohm_m2": 444, "spin_polarisation_of_current_percent": -1}, "structure": {"cell": {"a": 8.933, "b": 13.174, "c": 9.673}, "sites": [["Tl", "2a", 0, 0, 0], ["Tl", "4k", 0.25, 0.25, 0.774], ["Np", "2d", 0, 0, 0.5], ["I", "4g", 0, 0.2663, 0], ["I", "4h", 0, 0.229, 0.5], ["I", "8l", 0.2422, -0.0037, 0.7174]], "relaxed_in": "r²SCAN+U (U = 1 eV on Np)", "starting_structure": "a calculated one from the Alexandria database"}, "ground_state": {"method": "r²SCAN+U", "program": "dft", "energy_above_hull_meV_per_atom": 70, "magnetic_order": "ferromagnetic", "kind_of_order_is_decided_in_this_method": false}, "notes_on_the_results": {"notes": ["The plasma frequency is 1.83 eV along a, 1.18 along c and 0.43 along b, with a root mean square of 1.28.", "The resistivity times λ is 53.8 × 10⁻¹⁶ Ω m² along a, 98.1 along c and 444 along b, with a harmonic mean of 96.6.", "The mean plasma frequency is 0.91 eV for the majority spin and 0.91 eV for the minority spin, which add in squares. In these sums the two spins have 0.17 and 0.18 states per eV and atom, with root-mean-square velocities of 2.94 and 2.87 × 10⁵ m/s. With one relaxation time, the current's spin polarisation is 1%, in favour of the minority spin.", "The remaining notes are on the crystal's structure and ground state.", "The magnetic order is undecided, since the lowest states are too close to rank with confidence. The spins lie 8.0 Å or more apart and hardly couple, so they would be paramagnetic at all but the lowest temperatures.", "The crystal comes out as a metal with its U, which suits insulators: a U favours moments, and an order of charges or orbitals that would open a gap can be missed."]}, "run_times": {"this_property": ["r²SCAN+U single point with band energies, 5 runs (12 atoms, 180 k-points, spin-polarised): from 4.2 min (bands at 32 k-points) to 8.2 min (bands at 320 k-points) on 16 vCPUs (Intel Xeon), summing to 31 min.", "BoltzTraP2, band interpolation and Boltzmann transport, 3 runs (12 atoms, 6 bands): from 2 s (32 irreducible k-points) to 3 s (78 irreducible k-points) on 4 vCPUs, summing to 7 s.", "Together these used 8.3 vCPU-hours."]}}